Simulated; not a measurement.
{"material": "amorphous Ta₇₀Si₁₇Hf₁₃ oxide", "family": "amorphous high-κ oxides", "design": {"base": "Ta", "second": "Si", "second_percent": 17, "third": "Hf", "third_percent": 13, "fourth": null, "fourth_percent": 0, "nitrogen": 0}, "nominal_atomic_percent": {"Hf": 3.88, "O": 70.15, "Si": 5.07, "Ta": 20.9}, "method": "One cell of this glass, which learned potentials quenched from the melt and DFT then relaxed. One cell's values scatter about the glass's. Springs kept the hot anions from pairing. So fast a quench leaves more disorder than a real glass has, and the composition may really crystallise or unmix. VASP then calculated the cells in r²SCAN+rVV10 at one k-point, without spin. A cell counts as relaxed if no force is over 0.15 eV/Å. A learned potential proposes how the ions follow a strain or a field, and directions in which it slides are pinned. That can leave one cell's modulus a fifth too high. The moduli are Voigt's averages, an upper bound. Neighbours are counted within 1.32 times the cation's usual distance to its three nearest anions, and their means are over the cations. The mean bond length averages each kind of bond's median. The formation energy is from the elements' crystals and molecules, whose runs had their own cutoff and k-meshes, with no correction. The electrons' responses are plain r²SCAN's. The spectrum is of independent electrons on a finer mesh, with the empty bands raised by HSE06's shift. Tauc's line is fitted where α is 30,000 to 200,000 per cm, and no gap is given where it ends well below the cells' lowest transitions. The index is at 633 nm, from ε∞ in a finite field, with that spectrum's dispersion.", "check_against_measurements": {"summary": "Against measurements on dense films and bulk glasses of oxides and oxynitrides, this method's mean error, and its root-mean-square error in a change, were: density 1% low and 5% (45 cases); Young's modulus 18% low and 21% (29 cases); index 1% high and 3% (34 cases); dielectric constant κ 3% low and 37% (76 cases); Tauc gap 13% low and 23% (31 cases, and 1 with no value). Over amorphous materials of all sorts, they were 1% high and 2% for 50 bond lengths, and 1% high and 13% for 53 coordination numbers. No formation energy or thermal conductivity was compared.", "properties": {"density": {"bar": "met", "least_change_taken_as_resolved": "12%"}, "Young's modulus": {"bar": "missed, with an error in a change of 21% (23% among films), against a bar of 11% and 64% for predicting no change", "least_change_taken_as_resolved": "26%"}, "refractive index": {"bar": "missed, with an error in a change of 4.1% among films, against a bar of 3.5% and 19% for predicting no change", "least_change_taken_as_resolved": "7%"}, "dielectric constant κ": {"bar": "missed, with an error in a change of 37% (45% among films), against a bar of 15% and 90% for predicting no change", "least_change_taken_as_resolved": "57%"}, "Tauc gap": {"bar": "missed, with an error in a change of 23%, against a bar of 9% and 39% for predicting no change", "least_change_taken_as_resolved": "26%"}, "mean bond length": {"bar": "missed, with an error in a change of 2.7% among films, against a bar of 2% and 22% for predicting no change", "least_change_taken_as_resolved": "4%"}, "mean coordination number": {"bar": "missed, with an error in a change of 13% (15% among films), against a bar of 10% and 69% for predicting no change", "least_change_taken_as_resolved": "17%"}}}, "atoms_in_the_cell": {"Hf": 4, "O": 68, "Si": 5, "Ta": 20}, "density_g_per_cm3": 6.664, "youngs_modulus_gpa": 92.699, "mean_coordination": 5.379, "mean_bond_length_angstrom": 1.93, "formation_energy_ev_per_atom": -3.069, "static_dielectric_constant": 14.846, "refractive_index": 1.966, "tauc_gap_ev": 4.784, "bulk_modulus_gpa": 64.525, "shear_modulus_gpa": 36.769, "electronic_dielectric_constant": 3.726, "hse06_gap_between_levels_at_gamma_ev": 4.806, "failures": [], "structure_from_the_learned_potential": {"cubic_cell_side_angstrom": 11.243, "positions_angstrom": {"Hf": [[9.56, 9.36, 1.694], [5.42, 10.611, 10.618], [3.036, 7.389, 6.311], [6.733, 0.374, 2.594]], "O": [[11.193, 7.29, 7.162], [4.977, 11.035, 6.181], [5.961, 4.936, 5.497], [0.021, 6.626, 4.659], [10.26, 7.842, 0.609], [2.228, 6.893, 8.404], [3.811, 4.161, 2.023], [9.639, 1.76, 4.549], [3.624, 0.187, 11.188], [9.462, 2.296, 11.149], [6.65, 1.436, 4.354], [3.883, 8.802, 5.197], [4.788, 6.93, 7.114], [3.427, 0.021, 4.156], [4.37, 2.701, 4.76], [5.049, 1.313, 2.128], [8.684, 6.237, 5.588], [5.811, 2.283, 7.05], [9.446, 10.725, 0.293], [1.536, 1.037, 9.635], [4.791, 11.038, 8.798], [2.465, 2.799, 11.184], [10.643, 4.647, 6.962], [1.733, 3.41, 4.776], [10.696, 5.205, 0.121], [0.1, 6.815, 9.556], [9.265, 4.121, 9.111], [10.902, 2.36, 2.138], [9.316, 0.007, 6.631], [1.433, 5.146, 2.519], [9.073, 8.171, 3.573], [5.569, 4.369, 8.793], [2.392, 1.785, 2.561], [10.825, 9.466, 5.279], [1.356, 3.857, 8.981], [7.568, 10.344, 9.358], [8.031, 3.372, 6.686], [6.764, 0.428, 0.309], [7.37, 4.513, 10.582], [8.737, 4.305, 1.693], [10.596, 10.681, 2.827], [7.396, 2.074, 9.336], [7.43, 5.778, 7.884], [3.53, 5.297, 10.853], [1.468, 6.855, 0.523], [10.417, 4.232, 4.179], [6.73, 7.969, 5.346], [0.843, 0.77, 4.343], [2.747, 1.23, 6.533], [5.305, 8.92, 0.357], [8.245, 1.594, 2.241], [1.844, 5.437, 6.512], [7.873, 3.748, 4.257], [5.196, 3.039, 0.054], [3.567, 2.349, 8.75], [6.369, 7.55, 2.518], [9.664, 0.525, 9.05], [8.805, 8.624, 6.94], [1.934, 9.666, 9.959], [1.19, 11.194, 0.817], [1.982, 9.043, 7.107], [8.235, 10.541, 4.244], [5.903, 6.375, 0.217], [7.619, 9.75, 1.958], [3.941, 7.146, 1.802], [5.717, 10.083, 3.757], [2.807, 6.379, 4.51], [10.65, 9.377, 8.776]], "Si": [[11.21, 6.732, 11.188], [2.2, 2.55, 9.592], [2.072, 11.134, 10.682], [4.463, 10.246, 4.851], [5.425, 7.549, 1.2]], "Ta": [[6.451, 6.417, 6.464], [9.875, 11.189, 4.837], [9.046, 10.116, 8.131], [4.411, 1.073, 7.513], [2.643, 1.725, 4.725], [9.19, 3.0, 2.99], [1.337, 5.252, 4.396], [10.13, 7.796, 5.681], [7.478, 3.749, 8.536], [3.816, 2.442, 1.302], [6.194, 2.932, 5.269], [0.804, 5.458, 8.05], [0.667, 0.874, 2.414], [2.812, 5.764, 1.319], [5.36, 4.739, 10.579], [8.512, 0.735, 10.467], [1.119, 8.53, 8.627], [9.288, 4.487, 5.658], [9.189, 4.113, 11.067], [7.259, 8.717, 3.717]]}}, "structure_relaxed_by_dft": {"cubic_cell_side_angstrom": 11.149, "positions_angstrom": {"Hf": [[9.549, 9.29, 1.651], [5.479, 10.565, 10.413], [2.936, 7.289, 5.985], [6.68, 0.378, 2.511]], "O": [[11.023, 7.076, 7.212], [4.921, 10.884, 6.001], [5.783, 4.853, 5.268], [0.101, 6.658, 4.687], [10.205, 7.762, 0.579], [2.342, 6.827, 8.099], [3.807, 4.137, 2.431], [9.546, 1.961, 4.681], [3.662, 0.165, 10.972], [9.483, 2.345, 10.975], [6.538, 1.474, 4.266], [3.843, 8.637, 4.886], [4.676, 6.859, 6.832], [3.264, 11.082, 4.019], [4.252, 2.424, 5.192], [4.934, 1.263, 2.15], [8.638, 6.025, 5.656], [5.856, 2.316, 7.154], [9.49, 10.676, 0.292], [1.472, 1.086, 9.612], [4.796, 10.969, 8.582], [2.62, 2.804, 11.079], [10.76, 4.458, 6.732], [1.582, 3.23, 4.861], [10.654, 5.191, 11.115], [0.514, 6.856, 9.611], [9.06, 4.035, 8.833], [10.789, 2.283, 2.12], [9.074, 0.034, 6.554], [1.254, 4.761, 2.494], [9.069, 8.093, 3.697], [5.256, 4.279, 8.884], [2.328, 1.817, 2.631], [10.644, 9.458, 5.364], [1.405, 3.871, 8.905], [7.476, 10.248, 9.321], [7.851, 3.312, 6.576], [6.75, 0.464, 0.337], [7.269, 4.53, 10.374], [8.635, 4.307, 1.511], [10.501, 10.581, 2.853], [7.257, 2.02, 9.379], [7.108, 5.635, 7.807], [3.541, 5.337, 0.142], [1.457, 6.815, 0.968], [10.295, 4.332, 3.997], [6.708, 7.934, 5.318], [0.71, 0.708, 4.357], [2.533, 0.901, 6.558], [5.37, 8.993, 0.394], [8.224, 1.583, 2.197], [1.932, 5.383, 6.254], [7.793, 3.742, 4.147], [5.329, 3.224, 0.431], [3.502, 2.289, 8.568], [6.482, 7.494, 2.496], [9.573, 0.547, 8.944], [8.693, 8.492, 6.95], [1.976, 9.612, 9.75], [1.246, 11.025, 0.803], [1.897, 8.882, 6.825], [8.162, 10.558, 4.142], [5.945, 6.507, 0.163], [7.64, 9.663, 1.913], [4.03, 7.301, 1.932], [5.667, 10.0, 3.617], [2.65, 6.204, 4.004], [10.594, 9.321, 8.637]], "Si": [[0.14, 6.691, 0.052], [2.216, 2.553, 9.51], [2.108, 11.043, 10.551], [4.385, 10.122, 4.671], [5.452, 7.616, 1.229]], "Ta": [[6.348, 6.307, 6.286], [9.805, 0.089, 4.809], [8.937, 10.043, 8.061], [4.34, 1.064, 7.312], [2.53, 1.569, 4.811], [9.09, 3.082, 2.831], [1.092, 4.994, 4.337], [9.985, 7.744, 5.611], [7.112, 3.642, 8.47], [3.806, 2.553, 1.437], [6.2, 2.917, 5.293], [0.937, 5.462, 7.877], [0.696, 0.824, 2.37], [2.821, 5.829, 1.918], [5.264, 4.844, 10.66], [8.5, 0.785, 10.426], [1.137, 8.467, 8.462], [9.26, 4.26, 5.632], [9.138, 4.151, 10.743], [7.251, 8.708, 3.708]]}}, "run_times": ["melt and quench on the learned potential PET-MAD-S 1.6 (with VASP's single points, to correct its pressure), 6 runs (97 to 104 atoms): 3,654 to 4,964 s each on 4 vCPUs (AMD EPYC, Intel Xeon).", "r²SCAN+rVV10 relaxation in VASP, 6 runs (97 to 104 atoms): 300 to 1,032 s each on 16 vCPUs (AMD EPYC, Intel Xeon).", "r²SCAN response to a field in VASP, 4 runs (97 to 104 atoms): 1,903 to 3,742 s each on 16 vCPUs (AMD EPYC, Intel Xeon).", "r²SCAN+rVV10 force constants in VASP, 4 runs (97 to 104 atoms): 518 to 714 s each on 16 vCPUs (AMD EPYC).", "r²SCAN+rVV10 elastic constants in VASP, 6 runs (97 to 104 atoms): 556 to 1,859 s each on 16 vCPUs (AMD EPYC, Intel Xeon).", "HSE06 levels in VASP, 4 runs (97 to 104 atoms): 213 to 329 s each on 16 vCPUs (AMD EPYC, Intel Xeon).", "r²SCAN optical spectrum in VASP, 4 runs (97 to 104 atoms): 615 to 851 s each on 16 vCPUs (AMD EPYC, Intel Xeon)."]}